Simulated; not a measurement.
{"formula": "CaYCuS3", "space_group": "Cmcm", "property": "surface energy and band edges", "of": {"face": "(0 1 1)", "termination": "Cu, with S at 0.45 Å beneath it as cut"}, "method": {"name": "r²SCAN on a slab, with HSE06 for the band edges that are marked so", "program": "dft", "known_error": "In our tests on ten faces, ionisation energies were on average 0.4 eV off in HSE06 and 0.8 in r²SCAN, and up to 1.1 and 1.7 too low (MgO), and seven faces' affinities 0.3 and 0.4 eV off on average, and up to 0.9 and 1.2; the surface energy is untested."}, "notes": ["The band edges are the crystal's own, and leave out the face's states in the gap.", "The cut isn't flat, but goes round some atoms.", "The cut breaks 6.4 Ca–S (2.94 Å), 3.2 Cu–S (2.31 Å) and 3.2 Y–S (2.78 Å) bonds per nm², besides 6.4 Y–Cu (3.22 Å) and 3.2 Ca–S (3.64 Å) contacts, for the two new faces together.", "The slab is bare and stoichiometric. A learned potential (PET-OMat) chose its cut and starting positions, from which r²SCAN relaxed it, with its middle held. A reconstruction may have been missed.", "The remaining notes are on the crystal's structure and ground state.", "r²SCAN puts Cu's and Ag's filled d levels too high, so such a compound's gap is typically 0.6 to 1.1 eV too narrow, and can close."], "values": {"surface_energy_J_per_m2": 0.58, "ionisation_energy_eV": 5.88, "electron_affinity_eV": 4.35, "ionisation_energy_hse06_eV": 6.42, "electron_affinity_hse06_eV": 4.24, "gap_at_face_eV": 0.57, "filled_surface_states_above_valence_top_eV": 0.96, "tensile_surface_stress_averaged_over_directions_N_per_m": 0.2, "outer_atoms_move_out_from_slab_middle_A": {"Cu": -0.22}}, "structure": {"cell": {"a": 3.844, "b": 12.569, "c": 10.254}, "sites": [["Ca", "4c", 0, 0.246, 0.25], ["Y", "4a", 0, 0, 0], ["Cu", "4c", 0, 0.5231, 0.25], ["S", "4c", 0, 0.9144, 0.25], ["S", "8f", 0, 0.3599, 0.5764]], "relaxed_in": "r²SCAN", "starting_structure": "a calculated one, made by putting other elements into a structure from the Materials Project or the Crystallography Open Database and relaxing it with the learned potential PET-OMat", "slab": {"atoms": 60, "thickness_A": 19.9, "surface_cell": {"a": 3.84, "b": 16.22, "gamma": 90.0}}}, "ground_state": {"method": "r²SCAN", "program": "dft", "energy_above_hull_meV_per_atom": 0, "magnetic_order": "none"}, "run_times": {"this_property": ["The learned potential PET-OMat, first guess at the structure, which DFT may not use (12 atoms): 12 s on 4 vCPUs (AMD EPYC).", "The learned potential PET-OMat, screening and relaxations of candidate slabs, 3 runs (at most 128 atoms): from 55 s (1 face) to 7.3 min (14 faces) on 16 vCPUs (AMD EPYC), summing to 9.2 min.", "r²SCAN relaxation in a fixed cell, 6 runs (cell with vacuum): from 18 s (24 atoms, 10 k-points, 6 steps) to 95 s (72 atoms, 12 k-points, 9 steps) on 16 vCPUs (AMD EPYC), summing to 4.5 min.", "r²SCAN single point, 6 runs: from 12 s (24 atoms, 96 k-points) to 75 s (72 atoms, 24 k-points, cell with vacuum) on 16 vCPUs (AMD EPYC), summing to 3.6 min.", "r²SCAN single point, 6 runs: from 14 s (12 atoms, 48 k-points) to 47 s (36 atoms, 12 k-points, cell with vacuum) on 4 vCPUs (AMD EPYC), summing to 3.2 min.", "r²SCAN single point with band energies, 3 runs (bands at 21 k-points, cell with vacuum): from 41 s (36 atoms, 12 k-points) to 3.0 min (72 atoms, 24 k-points) on 16 vCPUs (AMD EPYC), summing to 5.4 min.", "r²SCAN single point with band energies (12 atoms, 48 k-points, bands at 1 k-point): 7 s on 4 vCPUs (AMD EPYC).", "HSE06 single point with band energies (12 atoms, 48 k-points, bands at 1 k-point): 24 s on 16 vCPUs (AMD EPYC).", "HSE06 single point, 3 runs (cell with vacuum): from 51 s (36 atoms, 5 k-points) to 3.2 min (48 atoms, 10 k-points) on 16 vCPUs (AMD EPYC), summing to 5.0 min.", "Together these used 7.7 vCPU-hours.", "These runs were for 3 cuts of its faces together."]}}